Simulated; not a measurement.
{"formula": "Sr2PdSn6", "space_group": "P-3m1", "property": "electric field gradients and quadrupole couplings", "method": {"name": "r²SCAN", "program": "our DFT code", "known_error": "In our tests on 74 crystals, 83 quadrupole couplings of various elements lay typically 10% from the measured ones, and within 25% four times in five, though small ones can be far off."}, "notes": ["The gradients are for atoms at rest. Vzz is the tensor's principal value of largest size. A coupling is the size of eQVzz/h, for the isotope's tabulated quadrupole moment Q (Stone, IAEA, INDC(NDS)-0833, 2021).", "Spin–orbit coupling is left out, which can move the gradients at and beside Sn. In our tests it moved some heavy elements' by next to nothing, and Bi's in Bi₂Se₃ by over half.", "The gradient at Pd is what is left of large parts that cancel. In our repeats of gradients over 0.3 × 10²¹ V/m² that passed our other checks, our DFT code's and VASP's sizes differed by over a quarter at 3 of 36 sites of Pd and 12 of 55 of Pt.", "The remaining notes are on the crystal's structure and ground state.", "r²SCAN puts grey tin, the reference for Sn, about 0.1 eV per atom too far below white tin, the metal (against the real difference in Mehl et al., arXiv:2010.07168). So a metal's formation energy can be about 0.1 eV too high for each Sn atom, as our fit to measured intermetallics also finds, with a wide scatter. That changes its energy above the hull only where elemental Sn is a competing phase."], "caution": "Some of these results are doubtful; see the notes after them.", "structure": {"cell": {"a": 6.777, "c": 6.105}, "sites": [["Sr", "2d", "1/3", "2/3", 0.1634], ["Pd", "1a", 0, 0, 0], ["Sn", "6i", 0.1717, 0.8283, 0.6873]], "relaxed_in": "r²SCAN", "starting_structure": "a calculated one from the Alexandria database"}, "values": {"sites": {"Sr": {"Vzz_1e21_V_per_m2": 0.7, "asymmetry": 0.0, "isotope": "87Sr", "quadrupole_coupling_size_MHz": 5.2, "highest_NQR_line_MHz": 0.866}, "Pd": {"Vzz_1e21_V_per_m2": -2.62, "asymmetry": 0.0, "Vzz_axis": "along c", "isotope": "105Pd", "quadrupole_coupling_size_MHz": 41.9, "highest_NQR_line_MHz": 12.6}, "Sn": {"Vzz_1e21_V_per_m2": -9.18, "asymmetry": 0.83}}}, "ground_state": {"method": "r²SCAN", "program": "our DFT code", "energy_above_hull_meV_per_atom": 46, "magnetic_order": "none"}, "notes_on_the_results": {"notes": ["By Löwdin's projections, Pd's d orbitals hold 9.34 electrons, and dxy + dx²−y² − (dxz + dyz)/2 − dz² is +0.07, with z along the axis of Vzz. These counts move charge from anions to cations, so they compare only between sites with like neighbours, and to about 0.03 electron. A positive imbalance makes Vzz more positive, but uneven p orbitals, which aren't counted, often outweigh it.", "At Sr and Sn, a coarser mesh of k-points may change the gradient by up to a quarter, or by 0.04 × 10²¹ V/m² where it is small.", "Where the asymmetry is near 1, Vzz's sign and axis say little."]}, "run_times": {"this_property": ["Our DFT code, r²SCAN single point with electric field gradients, 2 runs (9 atoms): 8 s (900 k-points) and 20 s (2,058 k-points) on 16 vCPUs (AMD EPYC).", "Our DFT code, r²SCAN single point (9 atoms, 486 k-points): 42 s on 4 vCPUs (AMD EPYC).", "Together these used 10 vCPU-minutes."]}}